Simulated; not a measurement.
{"formula": "CaMg2", "space_group": "P6_3/mmc", "property": "relaxed structure and ground state", "method": {"name": "HSEsol", "program": "dft", "in_general": "The crystal is relaxed with density functional theory in a plane-wave PAW code, using HSEsol, a hybrid of PBEsol with a quarter of exact exchange at short range, with spin. DFT starts from a learned potential's guess (PET-MAD or PET-OMat) where that lies near the starting structure, and from the starting structure too where the guess goes far. A few collinear magnetic orders are tried wherever a moment survives, and the relaxation keeps the starting symmetry unless such an order lowers it. All this is at 0 K, for perfectly ordered crystals, without zero-point energy, spin–orbit coupling, a Hubbard U or long-range dispersion forces. Here r²SCAN relaxes each crystal first and searches its magnetic orders. HSEsol then relaxes it again on a coarser k-mesh, and its energy is corrected to the usual mesh by the change that r²SCAN shows between the two. In HSE06, where we tested it, that leaves an error of about 2 meV per atom in an insulator, and up to 20 in a metal. Where both functionals give a crystal no moments and a gap of over 0.15 eV, and r²SCAN shows that the coarser mesh displaces its structure, that is corrected in the same way.", "caveats": ["HSEsol keeps HSE06's screening length, which HSE06's authors chose partly by its agreement with 13 solids' measured band gaps."]}, "notes": ["HSEsol began from r²SCAN's result, and ran on a coarser k-mesh. Its energy is corrected to the usual mesh by the change that r²SCAN shows between the two, which in a metal leaves it uncertain by 5 to 20 meV per atom."], "structure": {"cell": {"a": 6.169, "c": 10.212}, "sites": [["Ca", "4f", "1/3", "2/3", 0.0612], ["Mg", "2a", 0, 0, 0], ["Mg", "6h", 0.8316, 0.6632, 0.25]], "relaxed_in": "HSEsol", "starting_structure": "a measured one from the Crystallography Open Database", "before_relaxation": {"space_group": "P6_3/mmc", "cell": {"a": 6.261, "c": 10.157}, "sites": [["Ca", "4f", "1/3", "2/3", 0.0619], ["Mg", "2a", 0, 0, 0], ["Mg", "6h", 0.8313, 0.6626, 0.25]]}}, "values": {"volume_Å3_per_atom": 28.05, "density_g_per_cm3": 1.75, "formation_energy_eV_per_atom": -0.121, "band_gap_eV": 0.0, "magnetic_order": "none"}, "measured": ["Measured at an unlisted temperature: a = 6.261 Å and c = 10.157 Å (Amerioun et al., Inorganic Chemistry, 2003; COD 4313238). The relaxed volume is 2.4% smaller. In the measured cell, the relaxed fractional coordinates put every atom within 0.01 Å of its measured place."], "notes_on_the_results": {"notes": ["Relaxed CaMg₂: space group P6_3/mmc, 12 atoms in the primitive cell, 28.05 Å³ per atom, 1.75 g/cm³", "Neighbours: Ca has 12 Mg (3 at 3.62, 3 at 3.63 and 6 at 3.64 Å) and 4 Ca (3 at 3.77 and 1 at 3.86 Å). Mg1 has 6 Mg at 3.12 Å and 6 Ca at 3.62 Å [icosahedron]. Mg2 has 6 Mg (2 at 3.05 and 4 at 3.12 Å) and 6 Ca (2 at 3.63 and 4 at 3.64 Å) [icosahedron].", "Formation energy: −0.121 eV per atom, from fcc Ca (space group Fm-3m) and hcp Mg (space group P6_3/mmc).", "Magnetism: no moments. No lower state with moments came from a search in r²SCAN.", "r²SCAN had relaxed the crystal to 28.26 Å³ per atom.", "Band gap (HSEsol): none, so it is a metal."]}, "run_times": {"this_calculation": ["r²SCAN single point, 10 runs (12 atoms): from 4 s (48 k-points) to 22 s (144 k-points, spin-polarised, light settings) on 4 vCPUs (AMD EPYC), summing to 2.0 min.", "r²SCAN single point, 2 runs (24 atoms, 72 k-points, spin-polarised, light settings): 10 to 17 s each on 16 vCPUs (AMD EPYC).", "r²SCAN relaxation, 2 runs (12 atoms): 6 s (320 k-points, 4 steps) and 13 s (144 k-points, 6 steps) on 16 vCPUs (AMD EPYC).", "HSEsol relaxation (12 atoms, 48 k-points, 5 steps): 3.9 min on 16 vCPUs (AMD EPYC).", "Together these used 82 vCPU-minutes."]}}